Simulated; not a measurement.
{"series": "adsorption of a growth species, as the face changes (reaction: Sb₂(g) → Sb₂*; crystal: Si; cover: none)", "what_changes": "the face", "about": "These values are gathered from the members' own records, and the series may have further members that aren't given here. A pair of members is compared in the methods that have both. The methods disagree on it if two put it in opposite orders, each by more than any stated margin, and it's otherwise too close to tell if one is within that margin. Signs are counted likewise. A percentage is null where the mean size is within the margin. Agreement between methods doesn't show that they're right.", "quantities": [{"quantity": "the adsorption energy, in eV", "methods_and_checks": ["Plane-wave PAW DFT on slabs in the DFT code, with no zero-point terms. A learned potential proposed the structures, r²SCAN+rVV10 converged them, and any other method is a single point on those. This sort of step hasn't been checked against measurements. Where 17 of our saddles' energies from the gas were set against experiments, mostly for small molecules on silicon and metals, r²SCAN+rVV10 was off by 0.38 eV on average (70% of their mean size), and too low in 16. On the same structures the error was 0.30 eV (55%) in rev-vdW-DF2, 0.28 eV (51%) in RPBE. RPBE has no dispersion term, so can put a state that dispersion binds, as it does a large adsorbed molecule, far too high. The methods' agreement is therefore also counted without it."], "members": [{"member": "(001)-2×1", "r²SCAN+rVV10": -4.68, "HSE06-D3(BJ)": -4.88, "rev-vdW-DF2": -4.11, "RPBE": -3.48}, {"member": "(111)-2×2 with adatoms", "note": "Its own record lists a doubt. It opens a bond of the surface's as it binds.", "r²SCAN+rVV10": -3.89, "HSE06-D3(BJ)": -4.41, "rev-vdW-DF2": -3.58, "RPBE": -2.88}], "agreement": {"margin": 0.03, "all methods but RPBE": {"on_each_member's_sign": {"agree": 2, "disagree": 0}, "on_each_pair's_order": {"agree": 1, "disagree": 0}}, "all methods": {"on_each_member's_sign": {"agree": 2, "disagree": 0}, "on_each_pair's_order": {"agree": 1, "disagree": 0}}, "HSE06-D3(BJ) against r²SCAN+rVV10": {"on_each_member's_sign": {"agree": 2, "disagree": 0}, "on_each_pair's_order": {"agree": 1, "disagree": 0}, "mean_difference": -0.36, "mean_absolute_difference_as_percent_of_the_mean_size": 8.4, "mean_absolute_difference_in_changes_between_members_as_percent_of_their_mean_size": 40.5}, "rev-vdW-DF2 against r²SCAN+rVV10": {"on_each_member's_sign": {"agree": 2, "disagree": 0}, "on_each_pair's_order": {"agree": 1, "disagree": 0}, "mean_difference": 0.44, "mean_absolute_difference_as_percent_of_the_mean_size": 10.3, "mean_absolute_difference_in_changes_between_members_as_percent_of_their_mean_size": 32.9}, "RPBE against r²SCAN+rVV10": {"on_each_member's_sign": {"agree": 2, "disagree": 0}, "on_each_pair's_order": {"agree": 1, "disagree": 0}, "mean_difference": 1.1, "mean_absolute_difference_as_percent_of_the_mean_size": 25.8, "mean_absolute_difference_in_changes_between_members_as_percent_of_their_mean_size": 24.1}}}]}